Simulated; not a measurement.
{"formula": "GaSnMoO6", "space_group": "P4_2nm", "property": "relaxed structure and formation energy", "method": {"name": "r²SCAN+U (U = 2.7 eV on Mo)", "program": "dft", "known_error": "On oxides and halides with a U in our tests, it missed measured formation enthalpies by 0.03 eV per atom and volumes by 1% on average. Its competing phases and elements may have used any of our builds. Put on one zero, their energies agreed within 0.13 meV per atom in nine of ten, but about one magnetic run in fifty ended in another state."}, "notes": ["A learned potential took the relaxation's first steps, and DFT finished it. No distortion of lower symmetry was looked for, except any that an order of spins or orbitals brings, so the crystal may be unstable against one.", "The values with spin–orbit coupling rest on a further run, with no atom moved and the spins started along c. All the others leave it out.", "The hull is built from a list of measured and predicted phases of these elements, in the same method. Most of those were relaxed by a learned potential and then loosely by DFT, which in a few left the potential's cell as it was.", "The energies of the metals with a U, and of O₂, F₂ and Cl₂, each have a shift that is fitted to measured formation enthalpies.", "A label such as O1 counts that element's sites, in the structure's order.", "Our list of phases has no other structure of this formula, so none was compared.", "The gap in r²SCAN+U may be too narrow, but a U on Mo or W can also open a gap in a crystal that is really a metal.", "r²SCAN+U can choose the wrong magnetic order, or give one to a crystal that really has none.", "A U can give moments to a compound with one d electron that really has none, as it does the metal SrVO₃, and VO₂, whose ions really pair."], "caution": "Some of these results are doubtful; see the notes after them.", "structure": {"cell": {"a": 4.612, "c": 9.358}, "sites": [["Ga", "2a", 0, 0, 0], ["Sn", "2a", 0, 0, 0.334], ["Mo", "2a", 0, 0, 0.6672], ["O", "4c", 0.1885, 0.1885, 0.8338], ["O", "4c", 0.1989, 0.1989, 0.5057], ["O", "4c", 0.2032, 0.2032, 0.163]], "relaxed_in": "r²SCAN+U (U = 2.7 eV on Mo)", "before_relaxation": {"source": "a calculated one from the Alexandria database", "space_group": "P4_2nm", "cell": {"a": 4.687, "c": 9.483}, "sites": [["Ga", "2a", 0, 0, 0], ["Sn", "2a", 0, 0, 0.3337], ["Mo", "2a", 0, 0, 0.667], ["O", "4c", 0.1882, 0.1882, 0.8336], ["O", "4c", 0.1984, 0.1984, 0.5055], ["O", "4c", 0.2018, 0.2018, 0.1627]]}}, "values": {"formation_energy_eV_per_atom": -2.012, "energy_above_hull_meV_per_atom": 14, "band_gap_eV": 2.0, "gap_is_direct": false, "least_direct_gap_eV": 2.05, "density_g_per_cm3": 6.35, "volume_Å3_per_atom": 11.06, "magnetic_order": "antiferromagnetic", "kind_of_order_is_decided_in_this_method": true, "net_moment_μB_per_formula_unit": 0.0, "formation_energy_with_spin_orbit_eV_per_atom": -2.009, "band_gap_with_spin_orbit_eV": 2.0, "dimensions_of_bonding": 3, "is_polar": true, "nearest_neighbours_Å": {"Mo–O": 1.94, "Ga–O": 1.96, "Sn–O": 2.03}, "neighbours": {"Ga": "6 O (2 at 1.96, 2 at 1.98 and 2 at 2.02 Å) [GaO₆ octahedron, angles 77 to 101°]", "Sn": "6 O (2 at 2.03, 2 at 2.07 and 2 at 2.08 Å) [SnO₆ octahedron, angles 78 to 101°]", "Mo": "6 O (2 at 1.94 and 4 at 1.99 Å) [MoO₆ octahedron, angles 77 to 101°]", "O1": "1 Ga at 1.98 Å, 1 Mo at 1.99 Å and 1 Sn at 2.03 Å", "O2": "1 Ga at 1.96 Å, 1 Mo at 1.99 Å and 1 Sn at 2.07 Å", "O3": "1 Mo at 1.94 Å, 1 Ga at 2.02 Å and 1 Sn at 2.08 Å"}, "shortest_distances_of_other_pairs_Å": {"Ga–Mo": 3.11, "Sn–Mo": 3.12, "Ga–Sn": 3.13}, "lowest_mixture_of_other_formulas": [{"formula": "SnO2", "space_group": "P4_2/mnm", "share_of_atoms": 0.333, "formation_energy_eV_per_atom": -1.968, "structure_is_from": "the Materials Project"}, {"formula": "Ga2O3", "space_group": "C2/m", "share_of_atoms": 0.278, "formation_energy_eV_per_atom": -2.176, "structure_is_from": "the Materials Project"}, {"formula": "Mo9O26", "space_group": "P2/c", "share_of_atoms": 0.243, "formation_energy_eV_per_atom": -1.916, "structure_is_from": "the Materials Project"}, {"formula": "MoO2", "space_group": "P4_2/mnm", "share_of_atoms": 0.146, "formation_energy_eV_per_atom": -2.052, "structure_is_from": "the Materials Project"}], "energy_above_that_mixture_meV_per_atom": 14}, "notes_on_the_results": {"notes": ["Through its 6 O, Ga shares edges with 1 Sn and 1 Mo, and corners with 4 Sn and 4 Mo. Through its 6 O, Sn shares edges with 1 Ga and 1 Mo, and corners with 4 Ga and 4 Mo. Through its 6 O, Mo shares edges with 1 Ga and 1 Sn, and corners with 4 Ga and 4 Sn.", "The formation energy is relative to α-Ga, grey Sn, Mo's fitted energy and O₂'s fitted energy.", "Occupations of the d shells' natural orbitals, out of 1 for each spin, with U = 2.7 eV on Mo: Mo, majority 0.97, 0.41, 0.38, 0.34, 0.33 and minority 0.38, 0.37, 0.29, 0.28, 0.14.", "The electrons with a U may settle in several states, and this is the lowest that a search found in this cell.", "The band gap is indirect, from a point near k = (0.27, 0.27, 0) to a point near k = (0.36, 0.36, 0.02). At their nearest, the two edges' k-points lie 0.17 Å⁻¹ apart. The least direct gap lies at a point near k = (0.31, 0.31, 0). Here k is in the reciprocal axes of the conventional cell."]}, "run_times": {"relaxation_and_ground_state": ["The learned potential PET-MAD, first guess at the structure, which DFT may not use (18 atoms): 19 s on 4 vCPUs (AMD EPYC).", "r²SCAN+U single point, 11 runs: from 12 s (18 atoms, 75 k-points, light settings) to 45 s (18 atoms, 192 k-points, spin-polarised) on 4 vCPUs (AMD EPYC), summing to 4.2 min.", "r²SCAN+U single point, 4 runs (spin-polarised): from 14 s (36 atoms, 32 k-points, light settings) to 21 s (18 atoms, 192 k-points) on 16 vCPUs (AMD EPYC), summing to 67 s.", "r²SCAN+U search for the lowest filling of the orbitals, 2 runs (18 atoms, 16 k-points, spin-polarised, light settings): 14 to 44 s each on 4 vCPUs (AMD EPYC).", "r²SCAN+U relaxation (18 atoms, 75 k-points, spin-polarised, 6 steps): 17 s on 16 vCPUs (AMD EPYC).", "r²SCAN+U single point with band energies, 4 runs (18 atoms, 192 k-points, spin-polarised): from 19 s (bands at 20 k-points) to 32 s (bands at 58 k-points) on 16 vCPUs (AMD EPYC), summing to 1.8 min.", "r²SCAN+U single point with band energies (18 atoms, 36 k-points, bands at 19 k-points, spin-polarised): 26 s on 4 vCPUs (AMD EPYC).", "r²SCAN+U+SOC single point with band energies (18 atoms, 36 k-points, bands at 19 k-points): 49 s on 16 vCPUs (AMD EPYC).", "Together these used 87 vCPU-minutes."]}}